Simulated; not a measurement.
{"formula": "Zr5Sn3S", "space_group": "P6_3/mcm", "property": "electric field gradients and quadrupole couplings", "method": {"name": "r²SCAN", "program": "dft", "known_error": "In our tests on 74 crystals, 83 quadrupole couplings of various elements lay typically 10% from the measured ones, and within 25% four times in five, though small ones can be far off."}, "notes": ["The gradients are for atoms at rest. Vzz is the tensor's principal value of largest size. A coupling is the size of eQVzz/h, for the isotope's tabulated quadrupole moment Q (Stone, IAEA, INDC(NDS)-0833, 2021). A site's number counts its element's sites in the structure's order.", "Spin–orbit coupling is left out, which can move the gradients at and beside Sn. In our tests it moved some heavy elements' by next to nothing, and Bi's in Bi₂Se₃ by over half."], "caution": "Some of these results are doubtful; see the notes after them.", "structure": {"cell": {"a": 8.556, "c": 5.989}, "sites": [["Zr", "4d", "1/3", "2/3", 0], ["Zr", "6g", 0.2522, 0, 0.25], ["Sn", "6g", 0.6004, 0, 0.25], ["S", "2b", 0, 0, 0]], "relaxed_in": "r²SCAN", "starting_structure": "a calculated one from the Materials Project"}, "values": {"sites": {"Zr1": {"Vzz_1e21_V_per_m2": -2.62, "asymmetry": 0.0, "isotope": "91Zr", "quadrupole_coupling_size_MHz": 11.2, "highest_NQR_line_MHz": 3.35}, "Zr2": {"Vzz_1e21_V_per_m2": 4.04, "asymmetry": 0.71, "isotope": "91Zr", "quadrupole_coupling_size_MHz": 17.2, "highest_NQR_line_MHz": 4.77}, "Sn": {"Vzz_1e21_V_per_m2": 13.2, "asymmetry": 0.72}, "S": {"Vzz_1e21_V_per_m2": -3.18, "asymmetry": 0.0, "Vzz_axis": "along c", "isotope": "33S", "quadrupole_coupling_size_MHz": 5.34, "highest_NQR_line_MHz": 2.67}}}, "ground_state": {"method": "r²SCAN", "program": "dft", "energy_above_hull_meV_per_atom": 0, "magnetic_order": "none"}, "notes_on_the_results": {"notes": ["By Löwdin's projections, S's p orbital along the axis of Vzz holds 1.54 electrons, and the two across it 1.51 each on average. These counts move charge from anions to cations, so they compare only between sites with like neighbours, and to about 0.03 electron. In our tests an imbalance of under 0.2 electron followed the gradient poorly.", "At Zr1, Zr2 and Sn, a coarser mesh of k-points may change the gradient by up to a quarter, or by 0.04 × 10²¹ V/m² where it is small."]}, "run_times": {"this_property": ["r²SCAN single point with electric field gradients, 2 runs (18 atoms): 9 s (324 k-points) and 13 s (704 k-points) on 16 vCPUs.", "r²SCAN single point (18 atoms, 324 k-points): 15 s on 16 vCPUs (AMD EPYC).", "Together these used 9.9 vCPU-minutes."]}}